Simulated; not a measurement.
{"formula": "HoTe2O5Cl", "space_group": "P-1", "property": "relaxed structure and formation energy", "method": {"name": "r²SCAN+rVV10", "program": "our DFT code", "known_error": "On layered crystals in our tests, it missed measured formation enthalpies by 0.08 eV per atom and volumes by 1.9% on average. Its competing phases and elements may have used any of our builds. Put on one zero, their energies agreed within 0.13 meV per atom in nine of ten, but about one magnetic run in fifty ended in another state."}, "notes": ["The values with spin–orbit coupling rest on a further run, with no atom moved. All the others leave it out. In our tests on six compounds, our DFT code and VASP differed by 0.01 eV per atom on average in the coupling's effect on the formation energy.", "The hull is built from a list of measured and predicted phases of these elements, in the same method. Most of those were relaxed by a learned potential and then loosely by DFT, which in a few left the potential's cell as it was.", "A label such as Ho1 counts that element's sites, in the structure's order.", "Our list of phases has no other structure of this formula, so none was compared.", "Ho is calculated as trivalent, with its 4f electrons held in the core, so their moment and levels are left out. Its PAW file is pslibrary's, regenerated with an added f projector that was set by agreement with VASP.", "Holding 4f in the core leaves false steps in formation energy from one lanthanide to the next. In our tests against measurement, and relative to La₂O₃, the sesquioxides in plain r²SCAN are bound too weakly by 0.4 eV for each Pr, 0.25 for Nd and 0.1 for Sm, and too strongly by up to 0.1 for Tb to Er and 0.2 for Tm. Gd's and Lu's, with 4f in the valence, are 0.15 and 0.2 too weak on that scale. The steps are smaller in alloys. The energy above the hull mostly cancels these steps. A frozen 4f shell overstates the lanthanides' contraction. In our r²SCAN tests against measured cells, insulators' volumes were typically 2% too large with Pr or Nd and 1 to 2% too small with Dy to Tm, against 0.5% too large with Y, La or Lu.", "The gap in r²SCAN+rVV10 is usually too narrow, but the 4f levels that are left out, above all Pr's and Tb's, can really lie inside a wide gap, and make the real one narrower still.", "Its values with spin–orbit coupling are our DFT code's without it, plus the changes that VASP finds in r²SCAN, since our DFT code can't add it with our PAW files that hold 4f electrons in the core."], "values": {"formation_energy_eV_per_atom": -2.019, "energy_above_hull_meV_per_atom": 0, "band_gap_eV": 3.26, "gap_is_direct": true, "least_direct_gap_eV": 3.26, "density_g_per_cm3": 6.11, "volume_Å3_per_atom": 16.18, "magnetic_order_without_4f_moments": "none", "formation_energy_with_spin_orbit_eV_per_atom": -2.006, "band_gap_with_spin_orbit_eV": 3.21, "least_direct_gap_with_spin_orbit_eV": 3.21, "dimensions_of_bonding": 2, "is_polar": false, "nearest_neighbours_Å": {"Te–O": 1.86, "Ho–O": 2.25, "Ho–Cl": 2.91, "Te–Cl": 2.95}, "neighbours": {"Ho1": "8 O (6 at 2.25 to 2.32 and 2 at 2.91 to 2.94 Å) and 1 Cl at 2.91 Å", "Ho2": "8 O at 2.28 to 2.51 Å", "Te1": "4 O (3 at 1.89 to 1.98 and 1 at 2.34 Å) and 1 Cl at 2.95 Å", "Te2 and Te4": "3 O at 1.86 to 1.97 Å and 1 Cl at 3.08 to 3.11 Å [TeO₃ trigonal pyramid]", "Te3": "4 O (3 at 1.89 to 1.97 and 1 at 2.34 Å) and 2 Cl at 3.03 and 3.14 Å", "Cl1": "1 Ho at 2.91 Å and 4 Te at 3.14 to 3.32 Å", "Cl2": "4 Te at 2.95 to 3.11 Å", "O1, O2, O3, O6, O9 and O10": "1 Te at 1.86 to 1.94 Å and 2 Ho at 2.25 to 2.51 Å", "O4 and O7": "2 Te at 1.96 to 1.98 Å (133 to 138° apart)", "O5 and O8": "2 Te (1 at 1.92 and 1 at 2.34 Å) and 2 Ho (1 at 2.35 and 1 at 2.91 to 2.94 Å)"}, "shortest_distances_of_other_pairs_Å": {"Ho–Ho": 3.8}, "lowest_mixture_of_other_formulas": [{"formula": "Ho(TeO3)Cl", "space_group": "Pnma", "share_of_atoms": 0.5, "formation_energy_eV_per_atom": -2.412, "structure_is_from": "the Materials Project"}, {"formula": "Te6O11Cl2", "space_group": "Cmcm", "share_of_atoms": 0.264, "formation_energy_eV_per_atom": -1.106, "structure_is_from": "the Materials Project"}, {"formula": "Ho2Te4O11", "space_group": "C2/c", "share_of_atoms": 0.236, "formation_energy_eV_per_atom": -2.082, "structure_is_from": "the Materials Project"}], "energy_above_that_mixture_meV_per_atom": -30}, "measured": ["Measured at an unlisted temperature: a = 7.621 Å, b = 7.968 Å, c = 10.104 Å, α = 100.99°, β = 99.36° and γ = 91.72° (Meier and Schleid, Zeitschrift für anorganische und allgemeine Chemie 629, 1575, 2003; COD 1535181). The relaxed volume is 1.8% smaller. In the measured cell, the relaxed fractional coordinates put every atom within 0.06 Å of its measured place.", "Measured: volume 16.47 Å³/atom (diffraction)."], "structure": {"cell": {"a": 7.557, "b": 7.885, "c": 10.084, "alpha": 100.74, "beta": 98.82, "gamma": 91.75}, "sites": [["Ho", "2i", 0.2393, 0.4894, 0.4512], ["Ho", "2i", 0.2541, 0.0065, 0.5189], ["Te", "2i", 0.0055, 0.079, 0.2333], ["Te", "2i", 0.1674, 0.3767, 0.765], ["Te", "2i", 0.3797, 0.7905, 0.2325], ["Te", "2i", 0.4448, 0.7556, 0.762], ["Cl", "2i", 0.173, 0.4247, 0.1539], ["Cl", "2i", 0.3327, 0.1027, 0.9203], ["O", "2i", 0.0321, 0.0756, 0.6449], ["O", "2i", 0.057, 0.4551, 0.6111], ["O", "2i", 0.1685, 0.2039, 0.383], ["O", "2i", 0.1745, 0.9139, 0.1599], ["O", "2i", 0.224, 0.7998, 0.656], ["O", "2i", 0.2865, 0.7422, 0.3854], ["O", "2i", 0.3225, 0.5865, 0.844], ["O", "2i", 0.342, 0.2774, 0.659], ["O", "2i", 0.4712, 0.0061, 0.3535], ["O", "2i", 0.4907, 0.5978, 0.611]], "relaxed_in": "r²SCAN+rVV10", "before_relaxation": {"source": "a measured one from the Crystallography Open Database", "space_group": "P-1", "cell": {"a": 7.621, "b": 7.968, "c": 10.104, "alpha": 100.99, "beta": 99.36, "gamma": 91.72}, "sites": [["Ho", "2i", 0.2381, 0.4882, 0.4477], ["Ho", "2i", 0.2549, 0.0069, 0.5211], ["Te", "2i", 0.0054, 0.0748, 0.2328], ["Te", "2i", 0.1732, 0.3802, 0.7647], ["Te", "2i", 0.3745, 0.7928, 0.2321], ["Te", "2i", 0.4438, 0.7536, 0.7622], ["Cl", "2i", 0.1694, 0.4237, 0.1545], ["Cl", "2i", 0.3365, 0.1053, 0.9188], ["O", "2i", 0.0324, 0.0747, 0.6454], ["O", "2i", 0.0589, 0.4566, 0.6123], ["O", "2i", 0.1692, 0.2025, 0.3806], ["O", "2i", 0.1707, 0.9145, 0.1613], ["O", "2i", 0.2266, 0.8007, 0.6564], ["O", "2i", 0.2841, 0.7421, 0.3831], ["O", "2i", 0.327, 0.5872, 0.8434], ["O", "2i", 0.3417, 0.2804, 0.6598], ["O", "2i", 0.4678, 0.005, 0.3515], ["O", "2i", 0.4899, 0.5972, 0.612]]}}, "notes_on_the_results": {"notes": ["DFT reaches this structure both by itself and after a learned potential has taken the relaxation's first steps. No distortion of lower symmetry was looked for, except any that an order of spins or orbitals brings, so the crystal may be unstable against one.", "Through its 1 Cl and 8 O, Ho1 shares edges with 4 Ho and 3 Te, and corners with 5 Te. Through its 8 O, Ho2 shares edges with 4 Ho and 4 Te, and corners with 2 Te. Through its 1 Cl and 4 O, Te1 shares edges with 2 Ho and 1 Te, and corners with 2 Ho and 3 Te (Te–O/Cl–Te 78 to 138°). Through their 1 Cl and 3 O, Te2 and Te4 each share edges with 1 Ho and 1 Te, and corners with 2 Ho and 3 Te (Te–O/Cl–Te 76 to 133°). Through its 2 Cl and 4 O, Te3 shares edges with 3 Ho and 1 Te, and corners with 1 Ho and 3 Te (Te–O/Cl–Te 76 to 138°).", "The strongest bonds, judged by their lengths, form layers, and the shortest contact between those is Te–Cl at 3.35 Å.", "The formation energy is relative to hcp Ho (taken without spin, though weak 5d moments would lower that metal by about 20 meV per atom in r²SCAN with 4f frozen), trigonal Te, Cl₂ molecules and O₂ molecules.", "The relaxed crystal is itself among the listed phases, one from the Materials Project, and the Materials Project or the COD lists a sample in its space group.", "No moments survive from a start with parallel spins.", "The band gap is direct, at the zone-boundary point k = (0, 0, 0.5). Here k is in the reciprocal axes of the conventional cell.", "In VASP's r²SCAN, the gap with spin–orbit coupling is 3.23 eV, against 3.28 eV without it."]}, "run_times": {"relaxation_and_ground_state": ["The learned potential PET-OMat, first guess at the structure, which DFT may not use (36 atoms): 20 s on 4 vCPUs (AMD EPYC).", "Our DFT code, r²SCAN+rVV10 single point, 2 runs (36 atoms, 18 k-points, spin-polarised): 19 to 25 s each on 16 vCPUs (AMD EPYC).", "Our DFT code, r²SCAN+rVV10 relaxation, 5 runs (36 atoms): from 16 s (18 k-points, 2 steps) to 36 s (18 k-points, 10 steps) on 16 vCPUs (AMD EPYC), summing to 2.0 min.", "Our DFT code, r²SCAN+rVV10 single point with band energies, 2 runs (36 atoms, 18 k-points): 15 s (bands at 15 k-points) and 41 s (bands at 88 k-points) on 16 vCPUs (AMD EPYC)."]}}